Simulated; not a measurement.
{"formula": "Na4CoIr3S8", "space_group": "R-3m", "property": "orbital make-up of the electronic states", "method": {"name": "r²SCAN, with Löwdin's projections of the states", "program": "our DFT code", "known_error": "In our tests on 61 crystals, our DFT code and VASP agreed within 0.05 eV on a centre and 1 point on a share nine times in ten, but another choice of orbitals often changes a share by 10 to 60% of itself, and typically moves a centre by 0.1 eV, or by 0.3 for an early metal's d and 0.7 for a metal's p."}, "notes": ["Our DFT code projects the states on free atoms' orbitals, made orthogonal by Löwdin's method, and our own script averages over energy, so counts and shares are approximate.", "A shell's centre is the mean energy of the middle 80% of its filled states, over all its element's atoms, and its marks are the means around their 10% and 90% points. Its count includes its share of the bonds, so a formally empty shell has one too.", "Energies are from the valence-band top, and states are counted down to −12 eV, or −17 for S 3p. A shell may have gaps between its marks, so its centre is a mean and needn't be a level. Weight in a distant band can pull a mark far out, and the centre too.", "The shares of the highest filled and the lowest empty state are means over any states that are degenerate with them. Those within 0.3 eV can differ, since a flatter band nearby can outweigh that state.", "The rest of the states lies in shells that aren't named, such as most elements' outer s, or in no orbital, as between the atoms. Most metals' empty p shells aren't projected on, so their neighbours' counts and shares take in part of that weight.", "These states are calculated without spin–orbit coupling, which would split Ir 5d."], "values": {"filled_shells": {"Co 3d": {"electrons_per_atom": 7.6, "centre_eV": -1.7, "lower_mark_eV": -4.1, "upper_mark_eV": -0.8}, "Ir 5d": {"electrons_per_atom": 7.6, "centre_eV": -2.66, "lower_mark_eV": -5.7, "upper_mark_eV": -0.5}, "S 3p": {"electrons_per_atom": 4.7, "centre_eV": -3.81, "lower_mark_eV": -6.1, "upper_mark_eV": -1.0}}, "shares_within_0.3_eV_of_the_valence_band_top_percent": {"Ir 5d": 51, "S 3p": 41, "Co 3d": 5, "the rest": 4}, "shares_within_0.3_eV_of_the_conduction_band_bottom_percent": {"Co 3d": 54, "S 3p": 27, "Ir 5d": 4, "the rest": 16}, "shares_of_the_highest_filled_state_percent": {"Ir 5d": 58, "S 3p": 40, "the rest": 2}, "shares_of_the_lowest_empty_state_percent": {"Co 3d": 56, "S 3p": 20, "Ir 5d": 5, "the rest": 20}}, "structure": {"cell": {"a": 7.19, "c": 18.648}, "sites": [["Na", "3a", 0, 0, 0], ["Na", "9e", 0.5, 0, 0], ["Co", "3b", 0, 0, 0.5], ["Ir", "9d", 0.5, 0, 0.5], ["S", "6c", 0, 0, 0.2297], ["S", "18h", 0.1625, 0.8375, 0.5622]], "relaxed_in": "r²SCAN", "starting_structure": "a calculated one from the Alexandria database"}, "ground_state": {"method": "r²SCAN", "program": "our DFT code", "energy_above_hull_meV_per_atom": 19, "magnetic_order": "none"}, "notes_on_the_results": {"notes": ["The remaining notes are on the crystal's structure and ground state.", "At its size, the gap in r²SCAN is typically 20 to 40% too narrow, by our tests, and can be under half the real one."]}, "run_times": {"this_property": ["Our DFT code, r²SCAN single point with density of states (16 atoms, 5×5×5 k-mesh, 10×10×10 k-mesh for the density of states): 18 s on 16 vCPUs (Intel Xeon)."]}}